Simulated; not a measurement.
{"step": "H in the O vacancy → the vacancy + H on a nearby anion, in a cell of charge +1", "site": "a vacancy of O", "place": "1.3 Å into the amorphous Al₂O₃ from interface 1, orthorhombic Hf₀.₅Zr₀.₅O₂(100) under amorphous Al₂O₃", "stack": "orthorhombic Hf₀.₅Zr₀.₅O₂(100) on amorphous Al₂O₃", "series": ["the reactions of one O vacancy (at O223, a vacancy of O) in a stack of orthorhombic Hf₀.₅Zr₀.₅O₂(100) on amorphous Al₂O₃, by the reagent", "the step H in the O vacancy → the vacancy + H on a nearby anion, in a cell of charge +1, at the O vacancy of amorphous Al₂O₃ in a stack of orthorhombic Hf₀.₅Zr₀.₅O₂(100) on amorphous Al₂O₃, by its depth at interface 1, orthorhombic Hf₀.₅Zr₀.₅O₂(100) under amorphous Al₂O₃"], "model": "The clean cell has 285 atoms and is 11.3 × 11.3 Å in the plane. It repeats 13 Å of orthorhombic Hf₀.₅Zr₀.₅O₂ and 11 Å of amorphous Al₂O₃, with no vacuum. The periodic stack has 13 Å of orthorhombic Hf₀.₅Zr₀.₅O₂(100), at its own lattice, and 11 Å of amorphous Al₂O₃, with two abrupt interfaces and no hydrogen. The crystal's longest axis is normal to the interfaces, so it is polarised along them, and not across them. The glass was melted and quenched between the crystal's faces, with springs to keep the crystal whole, on the learned potential NEP89, and then annealed on the learned potential PET-MAD, while a restraint kept the layers from polarising along the normal. This one was chosen from 8 that r²SCAN relaxed, by their energies, gaps, built-in fields and odd coordinations. It was made with Hf, of which Zr then replaced half, in an ordered pattern. r²SCAN aged it by keeping whichever of 322 local disturbances lowered it, and relaxed its atoms and its period. The disorder of so small a cell leaves a built-in field of about 0.3 V/nm in the orthorhombic Hf₀.₅Zr₀.₅O₂, in r²SCAN. It is one model of many possible local structures.", "method": "Plane-wave PAW DFT in our DFT code, with waves that fade out about a cutoff of 510 eV and end at 561, the one k-point (¼, ¼, ¼) and 0.01 eV of Gaussian smearing. A model of springs sketched routes for this step, with its possible partners and the sides from which they meet. A learned potential followed those, and proposed 4 routes. The meta-GGA r²SCAN took a single point at each one's top, and relaxed the ends of the lowest 1, with all atoms free in a fixed lattice. It ran a climbing-image nudged elastic band of five inner images on 1 of them. The screened hybrid HSE06 then relaxed that route's ends and band again. The values in the double range-separated hybrid HISS are single points on HSE06's structures. A charge's periodic images are removed by this study's own solution of Komsa and Pasquarello's model for layered dielectrics. A band edge is the bulk's in the same functional, lined up by the potential in its layer. Every functional's start, top and end were solved with a search for lower electronic states. This is one step at one site of one model, and another mechanism can be lower. The energies have no vibrations, tunnelling or temperature.", "known_errors": "Against 10 measured activation energies of H₂'s reaction with dangling bonds and of the H's loss, with zero-point terms, HSE06 was 0.35 eV off on average (16% of their size). That missed our marks, but beat predicting no change between like cases. The others' mean misses were: HISS 0.36 eV (17%), r²SCAN 0.39 eV (18%). At the Si and Ge of a channel, its barriers counted from H₂ in the gas were on average 0.33 eV too low (21%), and its energies to free an H atom 0.48 eV too high (18%). Some of the measured barriers count from H₂ dissolved in the oxide, which could move that first error by 0.1 eV (6%) either way. Those are all in Si, SiGe, SiC or SiO₂, and no other material's, passivant's or step's energy was checked. In 162 cases drawn at random, a wider search from another seed found a top over 0.1 eV lower in r²SCAN for 11, by up to 1.05 eV (65% of its barrier). In 124 cases, VASP's r²SCAN barrier on the same structures differed by 0.01 eV on average (0.9%).", "notes": ["In r²SCAN the end lies under 0.03 eV below the top, and so is hardly a minimum."], "conventions": "The reaction energy is the end's less the start's. Each is this route's own local minimum, with the reactants or the products side by side, and their lowest form can lie well under it. Atoms keep their numbers in the clean stack, but for added ones and the site's own H, which follow those, and z runs across the layers. Each near atom is given in one periodic image, so a bond may cross the cell's edge. An IAO charge is an atom's charge in our DFT code's intrinsic atomic orbitals. This thin cell's gap is wider than the bulk's, so it can hold a carrier on atoms that it would leave in a thick layer.", "bonds_in_HSE06": {"broken": ["Al172–H286", "Al196–O262"], "formed": ["O146–H286"]}, "barrier_eV": {"HSE06": 2.28, "HISS": 2.44, "r²SCAN": 2.35}, "reverse_barrier_eV": {"HSE06": 0.09, "HISS": 0.12, "r²SCAN": 0.03}, "reaction_energy_eV": {"HSE06": 2.18, "HISS": 2.32, "r²SCAN": 2.33}, "agreement_of_the_functionals": {"spread_of_the_barrier": "0.16 eV, or 7% of HSE06's barrier", "all_give_the_reaction_energy_one_sign": true}, "paths": {"HSE06": {"distance_along_it_angstrom": [0.0, 0.46, 1.03, 1.51, 2.03, 2.52, 2.94], "uncorrected_energy_eV": [0.0, 0.13, 0.24, 0.47, 1.35, 2.28, 2.18], "lengths_angstrom": {"O146–H286": [2.53, 2.53, 2.5, 2.23, 1.76, 1.19, 1.01], "Al172–H286": [1.63, 1.66, 1.7, 1.69, 1.75, 1.98, 2.17], "Al188–H286": [2.29, 2.4, 2.48, 2.37, 2.19, 2.08, 2.14], "Al196–O262": [1.96, 2.26, 2.88, 3.05, 3.14, 3.23, 3.28]}}, "r²SCAN": {"distance_along_it_angstrom": [0.0, 0.46, 1.03, 1.52, 2.05, 2.56, 2.84], "uncorrected_energy_eV": [0.0, 0.12, 0.23, 0.53, 1.49, 2.36, 2.33], "lengths_angstrom": {"O146–H286": [2.54, 2.54, 2.5, 2.21, 1.72, 1.16, 1.04], "Al172–H286": [1.63, 1.66, 1.69, 1.68, 1.74, 2.0, 2.13], "Al188–H286": [2.28, 2.41, 2.47, 2.36, 2.19, 2.08, 2.11], "Al196–O262": [1.96, 2.24, 2.87, 3.03, 3.13, 3.22, 3.26]}}}, "hydrogen's_vibrations_in_r²SCAN": {"moving_atoms_with_all_others_held": ["H286"], "harmonic_modes_per_cm": {"start": [695, 844, 1662], "top": ["478i", 1132, 1355], "end": [1022, 1080, 2300]}, "zero_point_energy_to_add_eV": {"barrier": {"H": -0.044, "D": -0.031}, "reverse_barrier": {"H": -0.119, "D": -0.084}, "reaction_energy": {"H": 0.074, "D": 0.053}}}, "rates": {"about": "Estimates as (kT/h) exp(−barrier/kT), with any zero-point term above, and with no entropy or tunnelling. They are for atoms that already lie as at that end, so the supply of a reactant isn't in them. A barrier under 0.15 eV has none, nor has a path with no top between its ends, or an end that is held or that lies over a dip. The isotope ratio is from the harmonic partition functions of the modes above. An error of 0.1 eV is a factor of 18 at 125 °C, and of 6 at 400 °C.", "forward at 125 °C": {"log10_per_second": {"HSE06": -15.4, "HISS": -17.4, "r²SCAN": -16.3}, "spread_in_decades": 2.0, "rate_over_that_with_D_for_every_moving_H": 1.6}, "forward at 400 °C": {"log10_per_second": {"HSE06": -3.6, "HISS": -4.8, "r²SCAN": -4.1}, "spread_in_decades": 1.2, "rate_over_that_with_D_for_every_moving_H": 1.5}}, "electrons_in_HSE06": {"gap of orthorhombic Hf₀.₅Zr₀.₅O₂, eV": 5.57, "start": {"iao_charges": {"H286": -0.26, "Al172": 1.18, "Al196": 1.31, "Al188": 1.21, "O146": -0.9}}, "top": {"iao_charges": {"H286": 0.19, "Al172": 0.93, "Al196": 1.11, "Al188": 1.19, "O146": -0.8}, "localised orbitals over the valence edge of orthorhombic Hf₀.₅Zr₀.₅O₂": [{"eV": 1.3, "spin": "both", "filling": 1.0, "largest_shares": {"H286": 0.26, "Al172": 0.18, "O146": 0.14, "Al196": 0.11}}]}, "end": {"iao_charges": {"H286": 0.32, "Al172": 0.86, "Al196": 1.04, "Al188": 1.17, "O146": -0.75}, "localised orbitals over the valence edge of orthorhombic Hf₀.₅Zr₀.₅O₂": [{"eV": 1.5, "spin": "both", "filling": 1.0, "largest_shares": {"Al172": 0.25, "H286": 0.18, "Al196": 0.17, "O146": 0.06}}]}}, "ends_in_HSE06": {"start": [{"atom": "H286", "bonds_angstrom": {"Al172": 1.632}}, {"atom": "Al172", "bonds_angstrom": {"H286": 1.632, "O228": 1.758, "O217": 1.81, "O261": 1.831}, "bond_angles_degrees": [87.0, 101.5, 105.1, 112.3, 119.9, 130.3]}, {"atom": "Al196", "bonds_angstrom": {"O236": 1.802, "O241": 1.822, "O140": 1.921, "O262": 1.956, "O219": 2.005}}, {"atom": "Al188", "bonds_angstrom": {"O143": 1.784, "O265": 1.81, "O146": 1.833, "O139": 1.984, "O219": 1.997}}, {"atom": "O146", "bonds_angstrom": {"Al175": 1.808, "Al188": 1.833, "Al170": 1.943}, "bond_angles_degrees": [101.6, 118.1, 125.4]}], "end": [{"atom": "H286", "bonds_angstrom": {"O146": 1.01}}, {"atom": "Al172", "bonds_angstrom": {"O228": 1.773, "O217": 1.869, "O261": 1.877}, "bond_angles_degrees": [83.1, 97.6, 117.5]}, {"atom": "Al196", "bonds_angstrom": {"O236": 1.838, "O241": 1.849, "O140": 1.901, "O219": 2.015}, "bond_angles_degrees": [83.8, 84.0, 88.1, 95.3, 142.5, 165.7]}, {"atom": "Al188", "bonds_angstrom": {"O143": 1.766, "O265": 1.772, "O219": 1.884, "O139": 1.893, "O146": 1.965}}, {"atom": "O146", "bonds_angstrom": {"H286": 1.01, "Al175": 1.877, "Al188": 1.965, "Al170": 2.161}, "bond_angles_degrees": [85.3, 94.3, 111.1, 113.5, 116.9, 131.9]}]}, "near_atoms_in_HSE06_angstrom": {"start": {"H286": [-0.64, -0.96, -0.79], "O146": [0.82, 0.94, 0.02], "Al172": [-1.92, 0.01, -0.51], "Al188": [1.49, -0.25, -1.2], "Al196": [0.53, -3.07, 0.4], "O219": [1.97, -1.71, 0.07], "Al175": [1.48, 1.2, 1.69], "O217": [-1.99, 1.71, 0.12], "O139": [0.79, 1.12, -2.45], "Al170": [0.47, 2.49, -1.08], "O241": [0.52, -2.34, 2.08], "Al197": [-0.99, 2.62, 1.31], "O242": [-0.01, 1.78, 2.52], "O261": [-2.37, 0.71, -2.14], "O228": [-3.15, -0.77, 0.47], "O143": [1.55, -1.44, -2.53], "O205": [2.37, -0.04, 2.5], "O207": [0.1, 3.65, 0.35], "O236": [-1.18, -3.62, 0.34], "O265": [3.12, 0.26, -1.8], "O238": [2.52, 2.49, 1.26], "O140": [0.62, -3.53, -1.46], "O141": [2.14, 3.01, -1.35], "Hf50": [0.07, -2.36, -3.45], "O235": [-1.59, -3.23, -2.63], "O262": [1.4, -4.82, 0.45]}, "top, those over 0.1 Å from the start": {"H286": [0.0, 0.0, 0.0], "Al172": [-1.92, -0.07, -0.46], "Al188": [1.6, -0.21, -1.32], "Al196": [0.23, -2.37, 0.18], "O219": [2.0, -1.51, -0.01], "O241": [0.48, -2.17, 1.99], "O207": [0.05, 3.51, 0.37], "O236": [-1.25, -3.44, 0.32], "O265": [3.18, 0.33, -1.89], "O140": [0.62, -3.43, -1.32], "O262": [1.53, -5.32, 0.24]}, "end, those over 0.1 Å from the start": {"H286": [0.14, 0.2, 0.19], "O146": [0.88, 0.88, 0.15], "Al172": [-1.9, -0.13, -0.49], "Al188": [1.59, -0.23, -1.32], "Al196": [0.18, -2.34, 0.16], "O219": [2.01, -1.52, -0.01], "Al175": [1.55, 1.26, 1.86], "O139": [0.74, 1.11, -2.36], "O241": [0.47, -2.16, 1.97], "O207": [0.05, 3.51, 0.37], "O236": [-1.25, -3.48, 0.33], "O265": [3.17, 0.33, -1.89], "O140": [0.61, -3.44, -1.34], "O262": [1.52, -5.33, 0.23]}}, "run_times": ["r²SCAN relaxation in our DFT code (285 atoms): 179 s on 16 vCPUs (AMD EPYC).", "r²SCAN single point with a search for lower states in our DFT code, 4 runs (285 atoms): 318 to 892 s each on 16 vCPUs (AMD EPYC, Intel Xeon).", "sketches of the reaction's routes from a model of springs: 6 s on 2 vCPUs (AMD EPYC).", "searches for saddles and their ends with a learned potential, and not DFT (285 atoms): 53 s on one shared H100.", "r²SCAN single point in our DFT code, 4 runs (285 atoms): 61 to 96 s each on 16 vCPUs (AMD EPYC, Intel Xeon, Intel Xeon 6975P-C).", "r²SCAN relaxation of a reaction's end in our DFT code, 2 runs (285 atoms): 254 to 509 s each on 16 vCPUs (AMD EPYC, Intel Xeon).", "r²SCAN elastic band in our DFT code (285 atoms): 1,669 s on 16 vCPUs (Intel Xeon).", "HSE06 relaxation in our DFT code (285 atoms): 685 s on 16 vCPUs (AMD EPYC).", "HSE06 single point with a search for lower states in our DFT code (285 atoms): 51 s on one H200.", "HSE06 relaxation of a reaction's end in our DFT code, 2 runs (285 atoms): 354 to 543 s each on 16 vCPUs (AMD EPYC).", "HSE06 elastic band in our DFT code (285 atoms): 3,539 s on 32 vCPUs (AMD EPYC).", "HSE06 single point with a search for lower states in our DFT code, 3 runs (285 atoms): 1,522 to 2,228 s each on 32 vCPUs (Intel Xeon).", "HISS single point with a search for lower states in our DFT code, 3 runs (285 atoms): 1,143 to 1,283 s each on 32 vCPUs (AMD EPYC).", "HISS single point with a search for lower states in our DFT code (285 atoms): 72 s on one H200.", "r²SCAN displacements of hydrogen in our DFT code, 3 runs (285 atoms): 275 to 500 s each on 16 vCPUs (AMD EPYC, Intel Xeon)."]}